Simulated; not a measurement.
{"conductor": "NiSi (MnP type)", "space_group": "Pnma", "boundary": "(012) twin boundary", "disorientation_deg": 79, "series": ["The resistance of grain boundaries in NiSi (MnP type): twins by 180° about the boundary's normal", "The resistance of the (012) twin boundary in MnP type conductors"], "method": "Landauer transmission at zero bias between two semi-infinite perfect crystals, from plane-wave PAW DFT in our DFT code, in r²SCAN, PBEsol and LAK (the meta-GGA of Lebeda, Aschebrock and Kümmel), all on one structure. The junction's potential comes from a slab of 182 atoms, with about 15 Å or more of each crystal, k-points that span 38 Å or more, a Gaussian smearing of 0.1 eV and no search for lower electronic states. The program then solved that slab again with Fermi–Dirac occupations at 300 K, on k-points that it chose for an error of 1% in the resistance (156 inequivalent ones in r²SCAN, where the table of runs counts the first run's). Each crystal's potential comes from a bulk run of its own. The plane waves fade out smoothly around 480 eV in r²SCAN, 360 eV in PBEsol and 570 eV in LAK. The conductance per area, G, is averaged over the electrons' energies at 300 K, with the atoms at rest, and is summed over 778 inequivalent k-points in r²SCAN, which the program refined. With G₁ and G₂ the perfect crystals' ballistic conductances, the specific resistance is 1/G − (1/G₁ + 1/G₂)/2, a formula that takes the arriving electrons' directions to be randomised. 1 fΩ m² is 10⁻¹⁵ Ω m².", "structure_found_by": "The clean boundary is flat, ordered and at 0 K. 850 trials on interatomic potentials, ranked by the learned potential PET-MAD, proposed its forms, at the crystal's own composition. r²SCAN relaxed the best in a periodic bicrystal, whose boundaries are about 12 Å apart, and this is the lowest that ended soundly, or the simplest that ties with it. It was then set between two perfect crystals at r²SCAN's lattice, which were held at the offset of that bicrystal's grains, and r²SCAN relaxed the 19 Å between them again, in a slab with about 7 Å or more of each.", "tests": "On 15 ordered grain boundaries in 11 conductors, 25 Å of each crystal in the slab changed the resistance by at most 0.5%. Relaxing a region about 10 Å thicker around each of those boundaries changed its resistance by at most 2%. As a second code, SIESTA with TBtrans repeated 200 of our smaller ordered boundaries in PBEsol, on the same structures and by the same formula. Of those, 95 had a guest, and 183 were drawn at random. It gave no result on 2 more. Our DFT code's whole resistance differed from SIESTA's by a median 1.3%, and by at most 20%.", "lab_check": "We found no usable measurement of the resistance of a boundary or fault in such a compound. On elemental metals' clean boundaries this method missed its lab check, as in earlier studies, since real polycrystals resisted up to several times as much.", "results": {"r²SCAN": {"specific_resistance_fOhm_m2": 1.67, "conductance_per_fOhm_m2": 0.2823, "perfect_crystal's_ballistic_conductance_per_fOhm_m2": 0.534, "percent_of_channels_reflected": 47.2, "program's_estimate_of_the_k_sum's_error_in_the_conductance_percent": 0.6}, "PBEsol": {"specific_resistance_fOhm_m2": 1.66, "conductance_per_fOhm_m2": 0.2847, "perfect_crystal's_ballistic_conductance_per_fOhm_m2": 0.539, "percent_of_channels_reflected": 47.2, "program's_estimate_of_the_k_sum's_error_in_the_conductance_percent": 0.6}, "LAK": {"specific_resistance_fOhm_m2": 1.66, "conductance_per_fOhm_m2": 0.2829, "perfect_crystal's_ballistic_conductance_per_fOhm_m2": 0.533, "percent_of_channels_reflected": 46.9, "program's_estimate_of_the_k_sum's_error_in_the_conductance_percent": 0.6}}, "range_across_methods_as_percent_of_their_mean": 0.8, "resistivity_that_one_such_boundary_across_a_line_every_10_nm_would_add_uOhm_cm": {"r²SCAN": 16.7, "PBEsol": 16.6, "LAK": 16.6}, "copper_calculated_likewise": {"boundary": "Σ5 (210)[001] symmetric tilt boundary", "specific_resistance_fOhm_m2": {"r²SCAN": 0.142, "PBEsol": 0.14, "LAK": 0.146}, "this_boundary's_over_that": {"r²SCAN": 12, "PBEsol": 12, "LAK": 11}}, "the_boundary": {"about": "In r²SCAN, for the clean boundary in the periodic bicrystal. A bond joins unlike atoms within 2.94 Å. An atom is disturbed if its neighbours lie, as a root mean square, over a tenth of the shortest bond from their places in either grain.", "lattice_constants_A": [5.111, 3.345, 5.569], "energy_J_m2": 0.956, "excess_volume_A3_per_A2": 0.16, "repeat's_area_A2": 44.5, "the_boundary's_plane_is": "a mirror", "disturbed_atoms_per_nm2": 49.5, "net_bonds_missing_per_nm2": 0.0, "shortest_distances_A": {"bicrystal": {"Ni–Ni": 2.42, "Ni–Si": 2.24, "Si–Si": 2.45}, "bulk": {"Ni–Ni": 2.64, "Ni–Si": 2.26, "Si–Si": 2.65}}}, "its_electrons": {"method": "r²SCAN", "percent_reflected_at_0.15_eV_below_the_Fermi_level_at_it_and_0.15_eV_above": [48, 47, 48], "least_and_most_Bader_charge_e": {"between_the_crystals": {"Si": [0.3, 0.57], "Ni": [-0.81, -0.09]}, "in_the_lower_crystal": {"Si": 0.52, "Ni": -0.53}}}, "structure": {"repeat_in_the_plane_A": [[5.111, 0.0, 0.0], [0.0, 8.704, 0.0]], "lower_crystal": {"fills_the_heights_below_A": 3.024, "vectors_A": [[5.111, 0.0, 0.0], [0.0, 8.704, 0.0], [0.0, 2.5705, 2.1399]], "atoms_A": [["Ni", 0.039, 5.607, 8.648], ["Ni", 2.516, 8.674, 7.578], ["Ni", 5.072, 8.238, 8.101], ["Ni", 2.595, 5.171, 9.171], ["Si", 0.914, 7.764, 6.056], ["Si", 1.642, 7.268, 9.266], ["Si", 4.197, 6.081, 10.692], ["Si", 3.469, 6.577, 7.482]]}, "atoms_between_A": [["Si", 3.468, 1.436, 3.205], ["Ni", 2.519, 3.53, 3.316], ["Ni", 5.074, 3.089, 3.824], ["Si", 0.912, 5.187, 3.909], ["Si", 4.199, 7.064, 4.275], ["Ni", 0.039, 0.463, 4.373], ["Ni", 2.599, 0.023, 4.884], ["Si", 1.635, 2.121, 5.009], ["Si", 3.478, 3.981, 5.366], ["Ni", 2.521, 6.079, 5.434], ["Ni", 5.074, 5.644, 5.956], ["Si", 0.914, 7.742, 6.032], ["Si", 4.203, 0.926, 6.425], ["Ni", 0.034, 3.016, 6.568], ["Ni", 2.599, 2.577, 7.048], ["Si", 1.632, 4.67, 7.128], ["Si", 3.485, 6.511, 7.492], ["Ni", 2.517, 8.621, 7.546], ["Ni", 5.077, 8.2, 8.065], ["Si", 0.953, 1.598, 8.255], ["Si", 4.202, 3.45, 8.667], ["Ni", 0.033, 5.55, 8.71], ["Ni", 2.588, 5.08, 9.162], ["Si", 1.662, 7.178, 9.193], ["Si", 3.474, 0.418, 9.575], ["Ni", 2.498, 2.498, 9.82], ["Ni", 5.045, 2.034, 10.292], ["Si", 0.99, 4.174, 10.507], ["Ni", 0.035, 8.037, 10.66], ["Si", 4.102, 5.899, 10.795], ["Ni", 2.622, 7.627, 11.207], ["Si", 1.635, 0.935, 11.244], ["Si", 4.157, 0.301, 12.468], ["Si", 0.845, 6.819, 12.468], ["Si", 3.801, 2.737, 12.468], ["Ni", 1.518, 2.854, 12.468], ["Ni", 5.065, 4.692, 12.468], ["Ni", 2.542, 5.246, 12.468], ["Si", 1.635, 0.935, 13.693], ["Ni", 2.622, 7.627, 13.729], ["Si", 4.102, 5.899, 14.142], ["Ni", 0.035, 8.037, 14.277], ["Si", 0.99, 4.174, 14.43], ["Ni", 5.045, 2.034, 14.645], ["Ni", 2.498, 2.498, 15.117], ["Si", 3.474, 0.418, 15.362], ["Si", 1.662, 7.178, 15.744], ["Ni", 2.588, 5.08, 15.775], ["Ni", 0.033, 5.55, 16.227], ["Si", 4.202, 3.45, 16.27], ["Si", 0.953, 1.598, 16.681], ["Ni", 5.077, 8.2, 16.872], ["Ni", 2.517, 8.621, 17.391], ["Si", 3.485, 6.511, 17.445], ["Si", 1.632, 4.67, 17.809], ["Ni", 2.599, 2.577, 17.889], ["Ni", 0.034, 3.016, 18.369], ["Si", 4.203, 0.926, 18.512], ["Si", 0.914, 7.742, 18.905], ["Ni", 5.074, 5.644, 18.981], ["Ni", 2.521, 6.079, 19.503], ["Si", 3.478, 3.981, 19.571], ["Si", 1.635, 2.121, 19.928], ["Ni", 2.599, 0.023, 20.053], ["Ni", 0.039, 0.463, 20.564], ["Si", 4.199, 7.064, 20.662], ["Si", 0.912, 5.187, 21.028], ["Ni", 5.074, 3.089, 21.113], ["Ni", 2.519, 3.53, 21.621], ["Si", 3.468, 1.436, 21.732]], "upper_crystal": {"fills_the_heights_above_A": 21.913, "vectors_A": [[-5.111, 0.0, 0.0], [0.0, -8.704, 0.0], [0.0, -2.5705, 2.1399]], "atoms_A": [["Ni", 5.072, 3.097, 21.116], ["Ni", 2.595, 0.03, 20.046], ["Ni", 0.039, 0.466, 20.569], ["Ni", 2.516, 3.533, 21.639], ["Si", 4.197, 0.94, 18.525], ["Si", 3.469, 1.436, 21.734], ["Si", 0.914, 2.623, 23.161], ["Si", 1.642, 2.127, 19.951]]}}, "run_times": ["r²SCAN relaxation between two leads, in our DFT code (122 atoms): 16 s on one H200.", "r²SCAN transmission in our DFT code (182 atoms): 384 s on one H200.", "PBEsol transmission in our DFT code (182 atoms): 301 s on one H200.", "LAK transmission in our DFT code (182 atoms): 525 s on one H200."]}